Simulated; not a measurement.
{"formula": "Pd3Sb", "space_group": "Pmmn", "property": "relaxed structure and formation energy", "method": {"name": "r²SCAN", "program": "dft", "known_error": "On compounds other than oxides and halides in our tests, it missed measured formation enthalpies by 0.06 eV per atom and volumes by 1.6% on average. Its competing phases and elements may have used any of our builds. Put on one zero, their energies agreed within 0.13 meV per atom in nine of ten, but about one magnetic run in fifty ended in another state."}, "notes": ["A learned potential took the relaxation's first steps, and DFT finished it. No distortion of lower symmetry was looked for, except any that an order of spins or orbitals brings, so the crystal may be unstable against one.", "The values with spin–orbit coupling rest on a further run, with no atom moved. All the others leave it out.", "The hull is built from a list of measured and predicted phases of these elements, in the same method. Most of those were relaxed by a learned potential and then loosely by DFT, which in a few left the potential's cell as it was.", "In our tests the cohesive energies of 22 transition metals missed by 0.4 eV per atom on average, and a compound carries its elements' errors in proportion.", "The states at the Fermi level are averaged over about 0.1 eV.", "A label such as Pd1 counts that element's sites, in the structure's order.", "The formation energy is relative to fcc Pd (ferromagnetic in r²SCAN, unlike the real metal; the moments lower that metal by about 10 meV per Pd atom) and rhombohedral Sb."], "caution": "Some of these results are doubtful; see the notes after them.", "structure": {"origin_choice": 2, "cell": {"a": 4.625, "b": 5.725, "c": 4.903}, "sites": [["Pd", "2a", 0.25, 0.25, 0.1706], ["Pd", "4e", 0.25, 0.0005, 0.6766], ["Sb", "2b", 0.25, 0.75, 0.192]], "relaxed_in": "r²SCAN", "before_relaxation": {"source": "a calculated one from the Alexandria database", "space_group": "Pmmn", "origin_choice": 2, "cell": {"a": 4.648, "b": 5.773, "c": 4.971}, "sites": [["Pd", "2a", 0.25, 0.25, 0.1678], ["Pd", "4e", 0.25, 0.0004, 0.6735], ["Sb", "2b", 0.25, 0.75, 0.1895]]}}, "values": {"formation_energy_eV_per_atom": -0.386, "energy_above_hull_meV_per_atom": 40, "cohesive_energy_eV_per_atom": 4.1, "band_gap_eV": 0.0, "states_at_fermi_level_per_eV_per_atom": 0.51, "unenhanced_sommerfeld_coefficient_mJ_per_K2_per_mol_of_atoms": 1.2, "density_g_per_cm3": 11.28, "volume_Å3_per_atom": 16.23, "magnetic_order": "none", "formation_energy_with_spin_orbit_eV_per_atom": -0.377, "band_gap_with_spin_orbit_eV": 0.0, "states_at_fermi_level_with_spin_orbit_per_eV_per_atom": 0.51, "dimensions_of_bonding": 3, "is_polar": false, "nearest_neighbours_Å": {"Pd–Sb": 2.78, "Pd–Pd": 2.81}, "neighbours": {"Pd1": "8 Pd (2 at 2.81, 4 at 2.82 and 2 at 2.86 Å) and 4 Sb (2 at 2.86 and 2 at 2.92 Å) [anticuboctahedron]", "Pd2": "4 Sb (1 at 2.78, 2 at 2.79 and 1 at 2.91 Å) and 8 Pd at 2.81 to 2.89 Å [anticuboctahedron]", "Sb": "12 Pd at 2.78 to 2.92 Å [anticuboctahedron]"}, "lowest_mixture_of_other_formulas": [{"formula": "Pd20Sb7", "space_group": "R-3", "share_of_atoms": 0.9, "formation_energy_eV_per_atom": -0.439, "structure_is_from": "the Materials Project"}, {"formula": "Pd5Sb", "space_group": "C2/m", "share_of_atoms": 0.1, "formation_energy_eV_per_atom": -0.315, "structure_is_by_analogy": true}], "energy_above_that_mixture_meV_per_atom": 40}, "notes_on_the_results": {"notes": ["In a separate calculation of its elastic constants at 0 K, a strain lowered the structure's energy, so it came out mechanically unstable. These values are for it undistorted.", "Another structure of this formula, one built by analogy with a form of Pd₃Bi, in space group Pmma, is level with the crystal, and has nearly the same volume.", "The relaxed crystal is itself among the listed phases, one built by analogy with a form of Ni₃Sb.", "No lower state came from starting with parallel spins."]}, "run_times": {"relaxation_and_ground_state": ["The learned potential PET-MAD, first guess at the structure, which DFT may not use (8 atoms): 17 s on 4 vCPUs (AMD EPYC).", "r²SCAN single point, 5 runs (8 atoms): from 10 s (240 k-points, light settings) to 19 s (672 k-points) on 4 vCPUs (AMD EPYC), summing to 76 s.", "r²SCAN relaxation, 2 runs (8 atoms, 6 steps): 9 s (300 k-points) and 16 s (672 k-points) on 16 vCPUs (AMD EPYC).", "r²SCAN single point with band energies (8 atoms, 360 k-points, bands at 300 k-points): 8 s on 16 vCPUs (AMD EPYC).", "r²SCAN single point with density of states (8 atoms, 180 k-points, 1,440-point k-mesh for the density of states): 10 s on 16 vCPUs (AMD EPYC).", "r²SCAN+SOC single point with density of states (8 atoms, 180 k-points, 1,440-point k-mesh for the density of states): 31 s on 16 vCPUs (AMD EPYC).", "Together these used 26 vCPU-minutes."]}}